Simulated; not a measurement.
{"formula": "LuZn3GaO6", "space_group": "R3m", "property": "spin–orbit splittings at the band edges", "method": {"name": "r²SCAN with spin–orbit coupling", "program": "dft", "known_error": "In our tests on 11 semiconductors with no atom heavier than tellurium, r²SCAN's split-off energies were typically 5% under the measured ones (in Carrier and Wei, arXiv:cond-mat/0403409), while its gaps are usually too narrow, and its spin splittings have had only one test against measurement (Sakano et al., arXiv:1205.3005)."}, "notes": ["The bands, and so the gap, were made self-consistent with spin–orbit coupling, with no atom moved.", "r²SCAN puts lutetium's filled 4f level too high, so it may form the valence top here or mix into it, where a real crystal's doesn't.", "The remaining notes are on the crystal's structure and ground state.", "The gap of an oxide of Zn, Cd, In or tetravalent Sn in r²SCAN is often half the real one."], "caution": "Some of these results are doubtful; see the notes after them.", "structure": {"cell": {"a": 3.328, "c": 41.114}, "sites": [["Lu", "3a", 0, 0, 0], ["Zn", "3a", 0, 0, 0.136], ["Zn", "3a", 0, 0, 0.2591], ["Zn", "3a", 0, 0, 0.7408], ["Ga", "3a", 0, 0, 0.8642], ["O", "3a", 0, 0, 0.0881], ["O", "3a", 0, 0, 0.1973], ["O", "3a", 0, 0, 0.3065], ["O", "3a", 0, 0, 0.6932], ["O", "3a", 0, 0, 0.8165], ["O", "3a", 0, 0, 0.9115]], "relaxed_in": "r²SCAN", "starting_structure": "a calculated one, made by putting other elements into a structure from the Materials Project or the Crystallography Open Database and relaxing it with the learned potential PET-OMat"}, "values": {"r²SCAN_gap_without_the_coupling_eV": 2.01, "r²SCAN_gap_with_the_coupling_eV": 1.89, "valence_top_at": "Γ", "conduction_bottom_at": "Γ", "valence_spin_splitting_meV": 0, "valence_spin_splitting_coefficient_α_eV_Å": 0.06, "conduction_spin_splitting_meV": 0, "conduction_spin_splitting_coefficient_α_eV_Å": "under 0.05"}, "ground_state": {"method": "r²SCAN", "program": "dft", "energy_above_hull_meV_per_atom": 33, "magnetic_order": "none"}, "notes_on_the_results": {"notes": ["r²SCAN's gap with the coupling, 1.89 eV, is well under HSE06's with spin–orbit coupling, 3.28, which can make the spin splittings many times too large.", "Without the coupling, neither edge is a threefold level that lies clear of the other bands, so no split-off energy is given.", "Spins at the valence edge: the band's two branches lie within 1 meV of each other. Near Γ they part by 2αk, with a linear coefficient α of 0.06 eV Å across [0 0 1] and next to nothing along it. The two branches carry next to no spin. What they have is about 7% of a full spin, and its share on one axis, 50%, doesn't count.", "Spins at the conduction edge: the band's two branches lie within 1 meV of each other. Near Γ they have no splitting that is linear in k, or one with a coefficient under 0.05 eV Å."]}, "run_times": {"this_property": ["r²SCAN+SOC single point with band energies (11 atoms, 100 k-points, with a search for the band edges over many further k-points): 27 s on 16 vCPUs (Intel Xeon)."]}}